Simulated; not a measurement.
{"formula": "Ti3RhPtIn3", "space_group": "P-6", "property": "magnetic ordering temperature, exchange couplings and magnons", "method": {"name": "r²SCAN linear response, with a classical Monte Carlo", "program": "The DFT code and UppASD 6.0.2"}, "notes": ["The spins are turned slightly, with all the electrons free to relax, and the energy is mapped on E = −Σ J e·e over pairs of unit vectors, so a positive J favours parallel spins.", "The Curie–Weiss temperature is much rougher than an ordering temperature, and can have the wrong sign where couplings compete.", "A coupling's neighbours are the number of such pairs that an atom of its first site has, on average.", "The values leave out spin–orbit coupling."], "caution": "Some of these results are doubtful; see the notes after them.", "structure": {"cell": {"a": 7.365, "c": 3.037}, "sites": [["Ti", "3j", 0.0754, 0.326, 0], ["Rh", "1b", 0, 0, 0.5], ["Pt", "1d", "1/3", "2/3", 0.5], ["In", "3k", 0.4294, 0.3332, 0.5]], "relaxed_in": "r²SCAN", "starting_structure": "a calculated one from the Open Quantum Materials Database"}, "values": {"curie_temperature_K": 85, "mean_field_temperature_K": 158, "curie_weiss_temperature_K": 135, "model_keeps_the_order": true, "magnon_bandwidth_meV": 312, "mean_spins_with_what_they_induce_μB": {"Ti": 0.44}, "chief_couplings": [{"pair": "Ti–Ti", "distance_Å": 3.04, "neighbours": 2, "spins": "parallel", "J_meV": 14.1}, {"pair": "Ti–Ti", "distance_Å": 3.77, "neighbours": 1, "spins": "opposed", "J_meV": -1.1}, {"pair": "Ti–Ti", "distance_Å": 3.93, "neighbours": 1, "spins": "opposed", "J_meV": -1.0}, {"pair": "Ti–Ti", "distance_Å": 5.26, "neighbours": 1, "spins": "opposed", "J_meV": -1.0}, {"pair": "Ti–Ti", "distance_Å": 6.08, "neighbours": 2, "spins": "parallel", "J_meV": 3.0}, {"pair": "Ti–Ti", "distance_Å": 6.08, "neighbours": 2, "spins": "opposed", "J_meV": -1.3}, {"pair": "Ti–Ti", "distance_Å": 7.36, "neighbours": 2, "spins": "parallel", "J_meV": 0.7}, {"pair": "Ti–Ti", "distance_Å": 7.36, "neighbours": 4, "spins": "parallel", "J_meV": 0.1}, {"pair": "Ti–Ti", "distance_Å": 7.97, "neighbours": 12, "spins": "parallel", "J_meV": {"from": -0.33, "to": 0.41}}]}, "ground_state": {"method": "r²SCAN", "program": "dft", "energy_above_hull_meV_per_atom": 2, "magnetic_order": "ferrimagnetic", "kind_of_order_is_decided_in_this_method": false}, "notes_on_the_results": {"notes": ["In this calculation it is a metal.", "All of one atom's couplings add up to: Ti +40.9 meV. In such a sum each counts as positive where it favours this order. The model fades them out between 12 and 24 Å, and each sum is of the faded ones, though the chief couplings are given whole. In the model, parallel spins lie 3.0 meV per spin above this order, with the structure held.", "In the model this order is stable against every small turn, so no spiral, canting or other order lies lower.", "Moments this small change their size as they turn, which the model leaves out, so the temperatures may be wrong by a factor of two or more. In a ferrimagnet the Curie–Weiss temperature describes only the susceptibility far above the transition, and says little about the transition itself.", "The magnons are from linear spin-wave theory without anisotropy, and the long waves' energy doesn't go as the square of their wavevector, so no stiffness is given for them. The higher magnons would be broadened by the electrons' spin flips. The model holds these small moments at a fixed size, so its magnons may be far off.", "The response is on a k-mesh of 672 points, with a smearing of 0.1 eV.", "A metal's distant couplings converge slowly. In our test on 142 metals of up to 16 atoms, by the force theorem, a k-mesh 1.5 times as fine, with the couplings faded out by 36 Å, changed the mean-field temperature by a median 1%. It changed those stiffnesses and magnon speeds that we would give as values by a median 3%, and one in ten by over 14%, and it reversed the order's stability against small turns in 9 of the metals.", "The remaining notes are on the crystal's structure and ground state.", "DFT often gives a metal weak moments that the real one lacks, so this one's may not be real.", "In its magnetic order, a distortion strains the crystal by up to 0.4% and shifts atoms by up to 0.04 Å, which is averaged out in the structure that is given."]}, "run_times": {"this_property": ["r²SCAN single point (8 atoms, 120 k-points, spin-polarised, light settings): 19 s on 4 vCPUs (AMD EPYC).", "r²SCAN single point with exchange couplings (8 atoms, 672 k-points, spin-polarised): 13 min on 16 vCPUs (Intel Xeon).", "UppASD, classical Heisenberg Monte Carlo temperature scan with the model's ground state and spin waves (2 spins and 822 couplings per cell, supercells of some thousands of spins): 5.8 min on 2 vCPUs (Intel Xeon).", "Together these used 3.7 vCPU-hours."]}}